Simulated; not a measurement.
{"title": "I₂ breaking the Si–Si back bond of (*Si)(*SiH)₂SiI, on Si(110), with one H on each top Si atom", "sort": "cleavage of a back bond", "process": "chemical etching, by neutral molecules or atoms in a vacuum, with no ions, light or solvent", "equation": "(*Si)(*SiH)₂SiI + I₂(g) → (*SiH)₂SiI₂ + *SiI", "notation": "A star marks an atom that is bound to the rest of the solid, a dot a dangling bond, and (g) one molecule or atom in the gas.", "surface": "Si(110), with one H on each top Si atom. On the reacting Si atom, I took the place of H.", "molecules": ["I₂, iodine"], "series": [{"series": "A molecule breaks one of a surface atom's bonds (the proton's relay: none; the surface: Si(110), with one H on each top Si atom; the site: 1; the bond: to *Si (a back bond); the atom's end groups: I; the atom's bonds to the solid: 3)", "what_changes": "the etchant", "here": "I₂"}, {"series": "A molecule breaks one of a surface atom's bonds (the etchant: I₂; the proton's relay: none; the surface: Si(110), with one H on each top Si atom; the site: 1; the atom's end groups: I; the atom's bonds to the solid: 3; the kind of bond: one to the solid)", "what_changes": "the bond", "here": "to *Si (a back bond)"}, {"series": "A molecule breaks one of a surface atom's bonds (the etchant: I₂; the proton's relay: none; the atom's end groups: I; the atom's bonds to the solid: 3; the kind of bond: one to the solid)", "what_changes": "the surface and its site, and where an atom has unlike bonds the one that breaks", "here": "Si(110), with one H on each top Si atom; site 1; (*Si)(*SiH)₂SiI; bond to *Si (a back bond)"}, {"series": "A molecule breaks one of a surface atom's bonds (the etchant: I₂; the proton's relay: none; the surface: Si(110), with one H on each top Si atom; the site: 1; the atom's end groups at first: I; the kind of bond: one to the solid; the earlier steps' gas: HI)", "what_changes": "the number of earlier steps on that atom, and where an atom has unlike bonds the one that breaks", "here": "0, (*Si)(*SiH)₂SiI, bond to *Si (a back bond)"}, {"series": "A molecule breaks one of a surface atom's bonds (the etchant: X₂; the proton's relay: none; the surface: Si(110), with one H on each top Si atom; the site: 1; the bond: to *Si (a back bond); the atom's end groups: X; the atom's bonds to the solid: 3)", "what_changes": "the halogen X", "here": "I"}], "method": {"slab": "The slab was cut from the bulk crystal, with 5 atomic layers and an H-capped back. The lowest layer and its H are held. For this record DFT relaxed all but the 24 held atoms of the slab's 84 (Si₆₀H₂₃I), in a periodic cell of 11.53 by 10.87 Å at 90° (1.25 nm²) that is 25 Å high. The cell's sides and the held atoms' places were set beforehand, with our DFT code, another plane-wave PAW code.", "dft": "Plane-wave PAW DFT in VASP 6.6.1, with a cutoff of 500 eV, a 2×2 mesh of k-points shifted from Γ by 0.5 and 0.5 of a step, Gaussian smearing of 0.01 eV and a dipole correction. Each gas is one molecule in a box, at the same cutoff. The PAW datasets are VASP's H_GW, I and Si, whose projectors are applied in real space on slabs. Structures were converged on r²SCAN+rVV10's own forces, to 0.03 eV/Å unless a doubt says otherwise, by our optimiser, in which a learned potential only chooses the next point. Each energy is then a single point from a fresh start, with its total moment held at a whole number. Where a closed shell on a slab had orbitals that polarise easily, or a narrow gap, a start with opposed moments was tried too, and a triplet if that won, if the gap was narrow or, in r²SCAN+rVV10, if one atom had filled and empty levels close together. A molecule with a small gap was tried at other total moments. Other methods began from r²SCAN+rVV10's moments, and on a slab kept an open shell's total. The lowest state is given, and that search can miss a lower one. The values in HSE06-D3(BJ), rev-vdW-DF2 and RPBE are such single points on r²SCAN+rVV10's structures, and not those methods' own minima or saddles. RPBE has no dispersion term, so can put a state that dispersion binds, as it does a large adsorbed molecule, far too high. The values on a finer k-mesh are single points on the same structures. Short launches in RPBE start each run, seed its spins, and print the charges of r²SCAN+rVV10's orbitals, which they then hold still. Their energies and forces, of which VASP can warn, aren't used. HSE06's exact exchange is on VASP's coarser grid (PRECFOCK = Fast), which by an estimate puts about 1% of such cases off by 0.02 to 0.05 eV, or over 10% of a small value.", "search": "Paths were searched with the potential PET-MAD (PET-MAD-S 1.6, learned from r²SCAN without spin), with D3(BJ) added. From 1 choice of reacting atoms it relaxed 80 poses with the bonds half made, tried to climb from 10 of them to saddles, and drove the bonds from 26 other starts, and found 0 paths. A path, or another reaction altogether, may exist. Beside those counts, a second search from 26 new starts, with another learned potential, offered DFT no further path. Paths that begin after some other reaction were refused. That was so for 15 of the first search's tries, so another reaction may come first. Products with no other broken bond were also sought from every side of the bond. A further try sought open lines along which to lead the etchant to the bond, but none looked promising in PET-MAD, so DFT followed none.", "zero_point_terms": "They are harmonic, from the vibrations of 12 atoms at and around the reacting bonds, with all the others held. DFT's are from central differences of 0.03 Å, which soften the turning of an X–H, so that a free H₂'s or HF's reads up to about 200i cm⁻¹. "}, "known_errors": ["Where 17 saddles from the same search were set against experiments, mostly for small molecules on silicon and metals, r²SCAN+rVV10's energy from the gas was off by 0.38 eV on average (70% of their mean size), and too low in 16. Against seven measured activation energies of eliminations from silanes, halodisilanes and germanes in the gas, r²SCAN+rVV10 with zero-point terms was off by 0.18 eV on average (8%), and missed our mark on the changes between like reactions (0.28 eV off, or about 100% of their mean size). On those molecules ωB97M-V (7%) and CCSD(T) (5%) met our marks. The highest step of one atom's removal didn't predict the measured activation energies of eight whole etches of Si and SiO₂, and missed our mark. Three of those, all by halogens or their atoms, had a stage for which no path to a stable product was found, and the other five were off by 0.8 eV on average (about 80%). These checks, and any counts of repeated searches, are from calculations in our DFT code, another code. The quickest 26 of 28 steps that were searched afresh in both codes had the same sort of outcome, though in one a search found only a part of the path. Their r²SCAN+rVV10 barriers and other energies differed by a mean 0.018 eV (under 2%), and by at most 0.05 eV but for two reaction energies (0.13 and 0.28 eV), whose searches probably found different products. The other 2 weren't compared.", "In a random 44 steps with a whole barrier, a harder search from another seed moved that by a mean 0.04 eV (3%), and lowered no highest saddle by over 0.05 eV, but in two it found only a barrier 0.3 or 0.5 eV (5 or 48%) higher. Of eight with a partial or stray path, it lowered one by 1.05 eV (75% of those barriers' mean). Of 11 with no barrier, it gave a saddle in one. ", "Energies are electronic ones, extrapolated to no smearing, with no zero-point, thermal or entropy terms and no spin–orbit coupling. They hold for this slab and coverage, and the slab's size wasn't varied for this case."], "doubts": ["In this step both of the molecule's halves form new bonds. A step in which one atom is taken and the rest escapes as a radical wasn't searched, and may be easier.", "Some of these results are doubtful; see the notes after them."], "reacting_bonds": {"mechanism_searched": "The reacting Si atom gains I, and the Si atom from which it parts gains I.", "where_the_product's_search_began": "directly", "bonds_to_form": ["Si49–I85", "Si46–I86"], "bonds_to_break": ["I85–I86", "Si49–Si46"]}, "outcome": "No path for this step was found, so the barrier is unknown. The search ended thus: “The search with the potential found no path.” The product is the lowest that a separate search with the potential found, relaxed by DFT. That was the first search's, and a lower one was then found.", "values": [{"quantity": "barrier", "definition": "No path was found.", "eV": null}, {"quantity": "reaction energy, with further reactions", "definition": "The energy of the surface after the step less that of the reactants apart. It's negative where the step releases energy. It isn't that of the equation as written, since other bonds have changed too (in the surface after the step, Si49–I86 formed, and Si49–I84 parted).", "eV": {"r²SCAN+rVV10": 0.62, "HSE06-D3(BJ)": 0.54, "rev-vdW-DF2": 0.48, "RPBE": 1.34, "r²SCAN+rVV10 on a finer k-mesh": 0.61}, "agreement": "The slab's 3 methods with dispersion agree on the sign, and span 0.14 eV, or 23% of r²SCAN+rVV10's value. RPBE, without dispersion, has the same sign as r²SCAN+rVV10.", "zero_point_term_to_add_eV": {"r²SCAN+rVV10": 0.01}}, {"quantity": "reaction energy to the lowest product found", "definition": "The same equation's energy, to the lowest product of a separate search over sites and conformers, which a learned potential proposed and DFT relaxed. No path to that product was calculated. This case's series take this value. Its route or site: directly. In it Si46 is bonded to Si28, Si37, Si39 and I86; Si49 is bonded to Si58, Si56, I84, I85 and I86; I85 is bonded to Si49; I86 is bonded to Si46 and Si49.", "eV": {"r²SCAN+rVV10": 0.16, "HSE06-D3(BJ)": -0.09, "rev-vdW-DF2": 0.02, "RPBE": 0.95, "r²SCAN+rVV10 on a finer k-mesh": 0.16}, "agreement": "The slab's 3 methods with dispersion disagree on the sign, and span 0.25 eV, or 156% of r²SCAN+rVV10's value. RPBE, without dispersion, has the same sign as r²SCAN+rVV10."}], "states": {"about": "All of these are r²SCAN+rVV10's, unless a key names another method. An atom's number is its place in the cell, and a bonded neighbour is any atom within about 1.3 times the sum of the covalent radii, which at a saddle can be a mere contact. Energies count from the surface before the step, with any arriving gas far away. Stiff vibrations are the harmonic ones above 1300 cm⁻¹, of the atoms around the reacting bonds alone. A slab's gap and edges are those of the whole thin slab at its k-points, surface states and underside included, so they aren't the material's own. Those points omit Γ, so they can overstate even the slab's gap, and serve only to compare states. Where a molecule has no bound empty level, its LUMO is a state of its box. The dipole is the whole cell's, and is positive where its positive end is on top. Bader's charges are left out where their basins were doubtful, and on a slab with covalent bonds between like atoms, where their signs can mislead. Hirshfeld's are on another scale, and are usually several times smaller. ", "in_order": [{"state": "the surface before the step", "is": "a minimum", "lengths_Å": {"Si49–Si46": 2.36}, "stiff_vibrations_per_cm": [2154, 2156], "bonded_neighbours_Å": {"Si46": "Si39 2.35, Si37 2.35, Si49 2.36, Si28 2.37", "Si49": "Si56 2.34, Si58 2.34, Si46 2.36, I84 2.49"}, "hirshfeld_charges_e": {"Si46": 0.0, "Si49": 0.06}, "gap_eV": {"r²SCAN+rVV10": 2.07, "HSE06-D3(BJ)": 2.5}, "band_edges_from_the_vacuum_eV": {"r²SCAN+rVV10": {"highest_filled": -5.46, "lowest_empty": -3.39}, "HSE06-D3(BJ)": {"highest_filled": -5.74, "lowest_empty": -3.24}}, "dipole_e_Å": -0.11}, {"state": "the arriving gas", "is": "a molecule of I₂", "lengths_Å": {"I85–I86": 2.67}, "bonded_neighbours_Å": {"I85": "I86 2.67", "I86": "I85 2.67"}, "hirshfeld_charges_e": {"I85": 0.0, "I86": 0.0}, "homo_lumo_gap_eV": {"r²SCAN+rVV10": 2.16, "HSE06-D3(BJ)": 2.98}}, {"state": "the surface after the step", "is": "a minimum", "energy_eV": 0.62, "lengths_Å": {"Si49–I85": 2.43, "Si46–I86": 2.76, "I85–I86": 4.0, "Si49–Si46": 3.9}, "stiff_vibrations_per_cm": [2163, 2164], "bonded_neighbours_Å": {"Si46": "Si39 2.35, Si37 2.35, Si28 2.38, I86 2.76", "Si49": "Si56 2.35, Si58 2.35, I85 2.43, I86 2.54", "I85": "Si49 2.43", "I86": "Si49 2.54, Si46 2.76, I84 3.06"}, "hirshfeld_charges_e": {"Si46": 0.0, "Si49": 0.11, "I85": 0.02, "I86": 0.22}, "gap_eV": {"r²SCAN+rVV10": 1.81, "HSE06-D3(BJ)": 2.13}, "band_edges_from_the_vacuum_eV": {"r²SCAN+rVV10": {"highest_filled": -6.18, "lowest_empty": -4.36}, "HSE06-D3(BJ)": {"highest_filled": -6.37, "lowest_empty": -4.25}}, "dipole_e_Å": -0.68, "other_bonds_since_the_reactants": "Si49–I86 and I84–I86 formed, and Si49–I84 parted"}]}, "structures": {"about": "Positions in Å of the reacting groups and the atoms that hold them, with the vacuum along +z. The minima and saddles are r²SCAN+rVV10's. The slab is periodic in its plane, so two bonded atoms may be printed a cell apart.", "the surface before the step": "Si28 5.77 4.07 11.06; Si37 3.84 1.35 12.98; Si39 7.69 1.35 12.98; Si46 5.77 2.70 13.00; Si49 5.77 4.17 14.85; Si56 3.82 5.46 14.85; Si58 7.71 5.46 14.85; I84 5.76 3.05 17.07", "the surface after the step": "Si28 5.76 4.08 11.10; Si37 3.83 1.30 12.97; Si39 7.70 1.30 12.97; Si46 5.77 2.64 12.99; Si49 5.76 5.26 15.88; Si56 3.66 5.77 14.97; Si58 7.87 5.76 14.97; I84 5.73 1.71 18.64; I85 5.77 5.85 18.24; I86 5.76 2.72 15.75"}, "notes_on_the_results": {"doubts": ["By the surface after the step, Si49–I86 formed, and Si49–I84 parted too. The equation doesn't show that, and the energies include it.", "In the surface after the step I86 bridges Si46 and Si49, which the equation doesn't show."]}, "run_times": ["r²SCAN+rVV10 relaxation in VASP, with the learned potential PET-MAD choosing the steps (84 atoms): 500 s on 16 vCPUs (AMD EPYC).", "r²SCAN+rVV10 single point in VASP, after a rough start in RPBE, 22 runs (84 to 86 atoms): 209 to 4,763 s each on 32 vCPUs (AMD EPYC, Intel Xeon).", "search for the step's paths with the learned potential PET-MAD and D3(BJ), 2 runs (86 atoms): 2,358 to 5,534 s each on 16 vCPUs (AMD EPYC, Intel Xeon).", "starts for a second search with the learned potential PET-MAD and D3(BJ), 2 runs (86 atoms): 232 to 322 s each on 8 vCPUs (AMD EPYC).", "searches for saddles and their ends with a learned potential, and not DFT, 2 runs (86 atoms): 38 to 324 s each on one shared H100.", "search for the lowest product with the learned potential PET-MAD and D3(BJ) (86 atoms): 186 s on 16 vCPUs (AMD EPYC).", "r²SCAN+rVV10 relaxation in VASP, with the learned potential PET-MAD choosing the steps, 8 runs (84 to 86 atoms): 265 to 597 s each on 32 vCPUs (AMD EPYC).", "r²SCAN+rVV10 relaxation of a molecule in VASP, with the learned potential PET-MAD choosing the steps (2 atoms): 155 s on 8 vCPUs (AMD EPYC).", "r²SCAN+rVV10 single point of a molecule in VASP, after a rough start in RPBE, 2 runs (2 atoms): 251 to 278 s each on 8 vCPUs (AMD EPYC, Intel Xeon).", "rev-vdW-DF2 single point of a molecule in VASP, after a rough start in RPBE (2 atoms): 282 s on 8 vCPUs (AMD EPYC).", "RPBE single point of a molecule in VASP, after a rough start in RPBE (2 atoms): 59 s on 8 vCPUs (Intel Xeon).", "HSE06-D3(BJ) single point of a molecule in VASP, after a rough start in RPBE (2 atoms): 81 s on 8 vCPUs (Intel Xeon).", "rev-vdW-DF2 single point in VASP, after a rough start in RPBE, 8 runs (84 to 86 atoms): 296 to 935 s each on 16 vCPUs (AMD EPYC, Intel Xeon).", "RPBE single point in VASP, after a rough start in RPBE, 8 runs (84 to 86 atoms): 153 to 652 s each on 16 vCPUs (AMD EPYC, Intel Xeon).", "HSE06-D3(BJ) single point in VASP, after a rough start in RPBE, 8 runs (84 to 86 atoms): 1,072 to 11,252 s each on 32 vCPUs (AMD EPYC).", "r²SCAN+rVV10 force constants by finite differences in VASP, 7 runs (84 to 86 atoms): 4,452 to 8,576 s each on 32 vCPUs (AMD EPYC).", "r²SCAN+rVV10 force constants by finite differences in VASP (2 atoms): 332 s on 8 vCPUs (AMD EPYC).", "r²SCAN+rVV10 search for saddles and their ends in VASP, with the learned potential PET-MAD choosing the steps (86 atoms): 19,392 s on 32 vCPUs (AMD EPYC).", "search for open lines to the bond with the learned potential PET-MAD and D3(BJ) (86 atoms): 303 s on 16 vCPUs (AMD EPYC).", "search for an intact product with the learned potential PET-MAD and D3(BJ) (86 atoms): 503 s on 16 vCPUs (AMD EPYC)."]}